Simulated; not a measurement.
{"formula": "Y2CoF8", "space_group": "C2/m", "property": "infrared spectrum", "method": {"name": "r²SCAN+U (U = 2.3 eV on Co), from the harmonic vibrations at Γ and the Born charges, with those charges from Berry phases, and with the electronic permittivity in HSE06", "program": "dft", "known_error": "In our tests of r²SCAN on 200 measured infrared and Raman lines of 41 crystals, half of the frequencies were within 1.6% and nine in ten within 7%, soft ones worst, but no intensity was compared with a measurement; none of those tests was on a magnet."}, "notes": ["In our tests HSE06's electronic permittivity was 5% below the measured one in MnO, and 7 to 25% below PBEsol+U's in four oxides.", "By symmetry, the optical modes are 9Ag + 6Bg, seen in Raman spectra alone; and 6Au + 9Bu, seen in infrared spectra alone.", "Only a few kinds of bond are examined in naming a mode's motion, so it may also stretch others.", "The lines are at their harmonic, transverse frequencies. Stability away from Γ wasn't calculated. Intensities are areas, averaged over directions and for a mole of the formula as it's written. A relative one has the largest as 100, and is null where symmetry forbids the line. Brackets give the direction of the field that is absorbed. Only the main shares of the kinetic energy are given.", "The remaining notes are on the crystal's structure and ground state.", "In our tests on five chlorides and bromides, the gap in r²SCAN with a U was up to 1.5 eV too narrow. We have tested no fluoride, whose gap may be several eV too narrow.", "r²SCAN+U can choose the wrong magnetic order, or give one to a crystal that really has none."], "caution": "The crystal's structure or ground state is in some doubt; see the notes after the results.", "structure": {"cell": {"a": 9.498, "b": 7.041, "c": 4.569, "beta": 108.36}, "sites": [["Y", "4i", 0.3248, 0, 0.6161], ["Co", "2a", 0, 0, 0], ["F", "4i", 0.1326, 0, 0.7529], ["F", "4i", 0.4213, 0, 0.2024], ["F", "8j", 0.1504, 0.1927, 0.2656]], "relaxed_in": "r²SCAN+U (U = 2.3 eV on Co)", "starting_structure": "a calculated one from the Alexandria database"}, "values": {"infrared_active_lines": 15, "strongest_line_cm-1": 377, "its_intensity_km_per_mol": 705, "total_intensity_km_per_mol": 3280, "highest_polar_longitudinal_frequency_cm-1": 653, "lines": [{"frequency_cm-1": 106, "symmetry": "Ag", "relative_intensity": null, "raman_active": true, "kinetic_energy": "F 86%"}, {"frequency_cm-1": 110, "symmetry": "Au (∥ b)", "relative_intensity": 4, "raman_active": false, "kinetic_energy": "F 88%"}, {"frequency_cm-1": 122, "symmetry": "Bg", "relative_intensity": null, "raman_active": true, "kinetic_energy": "F 99%"}, {"frequency_cm-1": 128, "symmetry": "Bg", "relative_intensity": null, "raman_active": true, "kinetic_energy": "F 98%"}, {"frequency_cm-1": 128, "symmetry": "Ag", "relative_intensity": null, "raman_active": true, "kinetic_energy": "Y 83%, F 17%"}, {"frequency_cm-1": 150, "symmetry": "Bu (⊥ b)", "relative_intensity": 29, "raman_active": false, "kinetic_energy": "F 73%, Y 25%"}, {"frequency_cm-1": 163, "symmetry": "Au (∥ b)", "relative_intensity": 33, "raman_active": false, "kinetic_energy": "F 65%, Co 32%"}, {"frequency_cm-1": 183, "symmetry": "Bg", "relative_intensity": null, "raman_active": true, "kinetic_energy": "F 75%, Y 25%"}, {"frequency_cm-1": 183, "symmetry": "Bu (⊥ b)", "relative_intensity": 34, "raman_active": false, "kinetic_energy": "F 87%"}, {"frequency_cm-1": 218, "symmetry": "Au (∥ b)", "relative_intensity": 6, "raman_active": false, "kinetic_energy": "F 59%, Co 23%, Y 17%"}, {"frequency_cm-1": 218, "symmetry": "Ag", "relative_intensity": null, "raman_active": true, "kinetic_energy": "Y 73%, F 27%"}, {"frequency_cm-1": 221, "symmetry": "Bu (⊥ b)", "relative_intensity": 23, "raman_active": false, "kinetic_energy": "F 38%, Co 33%, Y 29%"}, {"frequency_cm-1": 238, "symmetry": "Au (∥ b)", "relative_intensity": 4, "raman_active": false, "kinetic_energy": "F 64%, Co 20%, Y 16%"}, {"frequency_cm-1": 248, "symmetry": "Bg", "relative_intensity": null, "raman_active": true, "kinetic_energy": "F 56%, Y 44%"}, {"frequency_cm-1": 254, "symmetry": "Bu (⊥ b)", "relative_intensity": 48, "raman_active": false, "kinetic_energy": "F 59%, Co 30%"}, {"frequency_cm-1": 257, "symmetry": "Ag", "relative_intensity": null, "raman_active": true, "kinetic_energy": "F 87%"}, {"frequency_cm-1": 280, "symmetry": "Au (∥ b)", "relative_intensity": 7, "raman_active": false, "kinetic_energy": "F 99%"}, {"frequency_cm-1": 281, "symmetry": "Bu (⊥ b)", "relative_intensity": 0, "raman_active": false, "kinetic_energy": "F 45%, Co 40%"}, {"frequency_cm-1": 293, "symmetry": "Bu (⊥ b)", "relative_intensity": 56, "raman_active": false, "kinetic_energy": "F 67%, Co 17%, Y 16%"}, {"frequency_cm-1": 294, "symmetry": "Bg", "relative_intensity": null, "raman_active": true, "kinetic_energy": "F 75%, Y 25%"}, {"frequency_cm-1": 307, "symmetry": "Ag", "relative_intensity": null, "raman_active": true, "kinetic_energy": "F 98%"}, {"frequency_cm-1": 336, "symmetry": "Ag", "relative_intensity": null, "raman_active": true, "kinetic_energy": "F 98%"}, {"frequency_cm-1": 343, "symmetry": "Ag", "relative_intensity": null, "raman_active": true, "kinetic_energy": "F 94%"}, {"frequency_cm-1": 343, "symmetry": "Bu (⊥ b)", "relative_intensity": 20, "raman_active": false, "kinetic_energy": "F 71%, Co 21%", "motion": "stretches Co–F"}, {"frequency_cm-1": 377, "symmetry": "Au (∥ b)", "relative_intensity": 100, "raman_active": false, "kinetic_energy": "F 85%", "motion": "stretches Co–F"}, {"frequency_cm-1": 411, "symmetry": "Bg", "relative_intensity": null, "raman_active": true, "kinetic_energy": "F 97%", "motion": "stretches Co–F"}, {"frequency_cm-1": 446, "symmetry": "Ag", "relative_intensity": null, "raman_active": true, "kinetic_energy": "F 98%", "motion": "stretches Co–F"}, {"frequency_cm-1": 447, "symmetry": "Bu (⊥ b)", "relative_intensity": 25, "raman_active": false, "kinetic_energy": "F 95%", "motion": "stretches Co–F"}, {"frequency_cm-1": 558, "symmetry": "Bu (⊥ b)", "relative_intensity": 75, "raman_active": false, "kinetic_energy": "F 87%", "motion": "stretches Co–F"}, {"frequency_cm-1": 579, "symmetry": "Ag", "relative_intensity": null, "raman_active": true, "kinetic_energy": "F 96%", "motion": "stretches Co–F"}]}, "ground_state": {"method": "r²SCAN+U", "program": "dft", "energy_above_hull_meV_per_atom": 52, "magnetic_order": "ferromagnetic", "kind_of_order_is_decided_in_this_method": false}, "notes_on_the_results": {"notes": ["The Born charges, as means over directions and each element's atoms, are 3.70 for Y, 2.29 for Co and −1.21 for F. A line's dipole needn't follow from the mean Born charges, since their principal values run from −2.15 to −0.67 for F.", "The remaining notes are on the crystal's structure and ground state.", "The magnetic order is undecided, since the lowest states are too close to rank with confidence.", "The gap depends on the order: in r²SCAN+U and on the same k-points, another state, with opposed spins and no net moment, has a gap that is 0.06 eV wider."]}, "run_times": {"this_property": ["r²SCAN+U finite-difference Γ-point phonons with their ground state (11 atoms, 75 k-points, spin-polarised): 2.2 min on 16 vCPUs (Intel Xeon).", "r²SCAN+U single point with Berry-phase polarisation, 21 runs (11 atoms, 80 k-points, spin-polarised): 19 to 78 s each on 4 vCPUs (Intel Xeon), summing to 17 min.", "HSE06 single point (11 atoms, 24 k-points, spin-polarised): 38 s on 16 vCPUs (Intel Xeon).", "HSE06 DFPT permittivity and Born charges with their ground state (11 atoms, 24 k-points, further k-points of its own for the field's response, spin-polarised): 3.0 min on 16 vCPUs (Intel Xeon).", "Together these used 2.7 vCPU-hours."]}}